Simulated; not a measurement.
{"material": "amorphous Si₅₃La₄₇ oxide", "family": "silicate, aluminate and oxynitride glasses", "design": {"Al": 0, "Mg": 0, "Sr": 0, "La": 47, "Y": 0, "Sc": 0, "Ta": 0, "Ti": 0, "nitrogen": 0}, "nominal_atomic_percent": {"Si": 19.17, "La": 17.0, "O": 63.83}, "method": "A learned potential (a NEP fitted to r²SCAN) cooled 16 melts of about 400 atoms from 3730 K at 7 K/ps in LAMMPS. Anions were kept from pairing in the melts, and any percentage of N in the name is of the anions. The densities and neighbours are the potential's, at 300 K, over the 16 that stayed amorphous. The mean coordination counts the anions around a cation, which lie within 3.2 Å of La and 2.1 Å of Si. The neighbours are counted in the same way. The rest are means over small cells, which the potential quenched faster. r²SCAN in the DFT code relaxed the atoms without spin, in a cell whose volume the potential had set, and HSE06 was run on the result. A gap lies between a cell's highest filled and lowest empty levels at Γ, so tail and defect states count. The formation energy is from the elements' crystals and O₂ and N₂ molecules, with no correction. The quench is many orders of magnitude faster than any real melt's, and the glass has no hydrogen or pores, so a deposited film may be denser or lighter. This composition may crystallise or unmix when it is really melted.", "check_against_measurements": {"summary": "This method's density was compared with 56 measurements on bulk silicate, aluminate and oxynitride glasses, of which 23 were new after the potential's last refit. It was 4% low on average and 11% low at worst, in the only glass with Ta, and a change between two glasses was off by 3.7% (root mean square). Only one glass had Ti, and every one with nitrogen also had Mg, Sr, Sc, Y or La. The number density is the same quantity over the known mean mass, so it has the same errors. No deposited film was compared, and nor was any gap, formation energy or coordination number.", "properties": {"density": {"bar": "met", "least_change_taken_as_resolved": "8%"}, "number density": {"bar": "met", "least_change_taken_as_resolved": "8%"}}}, "density_g_per_cm3": {"mean": 4.396, "standard_error": 0.009}, "atoms_per_nm3": {"mean": 67.521, "standard_error": 0.132}, "mean_coordination": {"mean": 5.54, "standard_error": 0.013}, "formation_energy_ev_per_atom": {"mean": -3.326, "standard_error": 0.009}, "r2scan_gap_ev": {"mean": 4.46, "standard_error": 0.08}, "hse06_gap_ev": {"mean": 5.63, "standard_error": 0.095}, "each_glass_density_g_per_cm3": [4.429, 4.35, 4.42, 4.426, 4.38, 4.333, 4.45, 4.362, 4.421, 4.392, 4.389, 4.434, 4.41, 4.338, 4.366, 4.434], "neighbours": {"La": {"O": {"number": 7.276, "distance_angstrom": 2.573}}, "Si": {"O": {"number": 4.002, "distance_angstrom": 1.636}}}, "small_cells": {"asked": 6, "relaxed": 6, "with_hse06": 6, "whose_relaxation_ended_early": 0, "with_crystalline_order": 0}, "run_times": ["a learned potential's quench at 7 K/ps in LAMMPS, 4 melts to a run, 4 runs (398 to 401 atoms): 2,979 to 4,311 s each on 4 vCPUs (AMD EPYC).", "a learned potential's quench of 6 small cells in LAMMPS (80 atoms): 288 s on 4 vCPUs (AMD EPYC).", "r²SCAN relaxation, 6 runs (80 to 83 atoms): 33 to 93 s each on 16 vCPUs (AMD EPYC, Intel Xeon).", "r²SCAN single point, 6 runs (80 to 83 atoms): 6 to 13 s each on 16 vCPUs (AMD EPYC, Intel Xeon).", "HSE06 single point, 6 runs (80 to 83 atoms): 16 to 27 s each on 16 vCPUs (AMD EPYC, Intel Xeon)."]}